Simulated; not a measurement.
{"formula": "K3YF6", "space_group": "P2_1/c", "property": "relaxed structure and ground state", "method": {"name": "MS2", "program": "VASP 6.6.1", "in_general": "The crystal is relaxed with density functional theory in VASP, a plane-wave PAW code, using MS2, a meta-GGA functional, with spin. DFT starts from a learned potential's guess (PET-MAD or PET-OMat) where that lies near the starting structure, and from the starting structure too where the guess goes far. A few collinear magnetic orders are tried wherever a moment survives, and the relaxation keeps the starting symmetry unless such an order lowers it. All this is at 0 K, for perfectly ordered crystals, without zero-point energy, spin–orbit coupling, a Hubbard U or long-range dispersion forces. VASP gives the energies, forces and stresses, and our own optimiser moves the atoms and the cell, with the stress corrected for the finite cutoff. In our tests, runs on one structure settled in states up to 0.17 eV per atom apart, and volumes were up to 8% too small."}, "values": {"volume_Å3_per_atom": 18.62, "density_g_per_cm3": 2.86, "formation_energy_eV_per_atom": -3.314, "band_gap_eV": 7.0, "least_direct_gap_eV": 7.09, "magnetic_order": "none"}, "structure": {"cell": {"a": 6.305, "b": 6.571, "c": 10.875, "beta": 124.25}, "sites": [["K", "2a", 0, 0, 0], ["K", "4e", 0.2227, 0.0537, 0.7423], ["Y", "2d", 0.5, 0, 0.5], ["F", "4e", 0.1719, 0.1797, 0.4496], ["F", "4e", 0.2494, 0.7339, 0.4221], ["F", "4e", 0.3966, 0.0642, 0.2763]], "relaxed_in": "MS2", "starting_structure": "a calculated one from the Materials Project", "before_relaxation": {"space_group": "P2_1/c", "cell": {"a": 6.282, "b": 6.567, "c": 10.779, "beta": 124.17}, "sites": [["K", "2a", 0, 0, 0], ["K", "4e", 0.2237, 0.0563, 0.7431], ["Y", "2d", 0.5, 0, 0.5], ["F", "4e", 0.1695, 0.1776, 0.4501], ["F", "4e", 0.252, 0.7318, 0.4235], ["F", "4e", 0.3944, 0.0634, 0.2741]]}}, "notes_on_the_results": {"notes": ["Relaxed K₃YF₆: space group P2_1/c, 20 atoms in the primitive cell, 18.62 Å³ per atom, 2.86 g/cm³", "Neighbours: K1 has 6 F (2 at 2.56, 2 at 2.65 and 2 at 2.66 Å) [KF₆ octahedron, angles 82 to 98°]. K2 has 8 F at 2.64 to 3.48 Å [1 more F at 3.87 Å]. Y has 6 F (2 at 2.17 and 4 at 2.18 Å) [YF₆ octahedron]. F1 has 1 Y at 2.17 Å and 4 K (2 at 2.56 to 2.66 and 2 at 3.01 to 3.13 Å). F2 has 1 Y at 2.18 Å and 4 K (3 at 2.65 to 2.83 and 1 at 3.48 Å). F3 has 1 Y at 2.18 Å and 3 K (1 at 2.64, 1 at 2.65 and 1 at 2.68 Å). The shortest K–K distance is 3.65 Å and K–Y 3.74 Å.", "Formation energy: −3.314 eV per atom, from bcc K (space group Im-3m), hcp Y (space group P6_3/mmc, ferromagnetic in MS2, unlike the real metal) and F₂ molecules.", "Magnetism: no moments survive from a start with parallel spins.", "Band gap (MS2): 7.00 eV, indirect, from the zone-boundary point k = (0.5, 0, 0) to Γ. The least direct gap is 7.09 eV, at Γ. Here k is in the reciprocal axes of the conventional cell."]}, "run_times": {"this_calculation": ["VASP, MS2 single point (20 atoms, 18 k-points, spin-polarised, light settings): 9.9 min on 4 vCPUs (AMD EPYC).", "VASP, MS2 single point (20 atoms, 60 k-points): 4.0 min on 16 vCPUs (Intel Xeon).", "The learned potential PET-OMat, finite-difference Hessian to precondition DFT's relaxation (20 atoms): 12 s on 4 vCPUs (AMD EPYC).", "VASP, MS2 relaxation (20 atoms, 18 k-points, 3 steps): 4.7 min on 16 vCPUs (Intel Xeon).", "VASP, MS2 single point with band energies (20 atoms, 24 k-points, bands at 124 k-points): 16 min on 16 vCPUs (AMD EPYC).", "Together these used 7.3 vCPU-hours."]}}